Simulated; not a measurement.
{"formula": "HfSnO4", "space_group": "I-4m2", "property": "spin–orbit splittings at the band edges", "method": {"name": "r²SCAN with spin–orbit coupling", "program": "dft", "known_error": "In our tests on 11 semiconductors with no atom heavier than tellurium, r²SCAN's split-off energies were typically 5% under the measured ones (in Carrier and Wei, arXiv:cond-mat/0403409), while its gaps are usually too narrow, and its spin splittings have had only one test against measurement (Sakano et al., arXiv:1205.3005)."}, "notes": ["The bands, and so the gap, were made self-consistent with spin–orbit coupling, with no atom moved.", "Coordinates of k are in the reciprocal axes of the conventional cell.", "The remaining notes are on the crystal's structure and ground state.", "The gap in r²SCAN is typically 20 to 30% too narrow, by our tests."], "structure": {"cell": {"a": 3.962, "c": 10.615}, "sites": [["Hf", "2a", 0, 0, 0], ["Sn", "2c", 0, 0.5, 0.25], ["O", "4e", 0, 0, 0.202], ["O", "4f", 0, 0.5, 0.0521]], "relaxed_in": "r²SCAN", "starting_structure": "a calculated one from the Alexandria database"}, "values": {"r²SCAN_gap_without_the_coupling_eV": 3.84, "r²SCAN_gap_with_the_coupling_eV": 3.84, "valence_top_at": "zone-boundary point k = (0.5, 0.5, 0.5)", "conduction_bottom_at": "Γ", "valence_spin_splitting_meV": 9, "conduction_spin_splitting_meV": 0, "conduction_spin_splitting_coefficient_α_eV_Å": "under 0.05"}, "ground_state": {"method": "r²SCAN", "program": "dft", "energy_above_hull_meV_per_atom": 75, "magnetic_order": "none"}, "notes_on_the_results": {"notes": ["Without the coupling, neither edge is a threefold level that lies clear of the other bands, so no split-off energy is given.", "Spins at the valence edge: the band's two branches lie 9.2 meV apart. The edge is a valley away from the k-points at which time reversal makes them meet, so it has no linear coefficient. Of such points the band comes nearest to the edge at the zone-boundary point k = (0.5, 0.5, 0), 84 meV lower, near which its branches part by 2αk, with α of 0.06 eV Å along [1 1 0], under 0.05 along [1 −1 0], and next to nothing at right angles to both.", "Spins at the conduction edge: the band's two branches lie within 1 meV of each other. Near Γ they have no splitting that is linear in k, or one with a coefficient under 0.05 eV Å.", "The remaining notes are on the crystal's structure and ground state.", "Another structure of this formula, one from Alexandria in space group I4_1md, lies 26 meV per atom below the crystal."]}, "run_times": {"this_property": ["r²SCAN+SOC single point with band energies (6 atoms, 128 k-points, with a search for the band edges over many further k-points): 11 s on 16 vCPUs (AMD EPYC)."]}}